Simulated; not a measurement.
{"formula": "CsHSi2O5", "space_group": "Pnma", "property": "elastic stiffness", "method": {"name": "r²SCAN, from the stresses under strains of about 1% with the atoms relaxed, at 0 K", "program": "dft", "known_error": "In our tests of r²SCAN on semiconductors and insulators without moments, the bulk modulus was typically 6% from the measured one (167 crystals), and the shear modulus 4%, mostly too high (57)."}, "notes": ["The constants are the independent ones, in Voigt's notation, with x along a and y in the plane of a and b.", "The first three moduli are a polycrystal's, as Hill's means of Reuss's and Voigt's bounds, and they give the sound speeds and the Debye temperature. The hydrostatic bulk modulus is a single crystal's, in the limit of zero pressure. The minimum conductivity is Cahill's estimate of what vibrations alone would carry in the same solid fully disordered, at high temperature, and isn't the crystal's.", "An elastically stable crystal can still have unstable vibrations.", "The remaining notes are on the crystal's structure and ground state.", "The gap in r²SCAN is typically 20 to 30% too narrow, by our tests."], "structure": {"cell": {"a": 4.984, "b": 8.84, "c": 12.866}, "sites": [["Cs", "4c", 0.0721, 0.25, 0.4436], ["H", "4a", 0, 0, 0], ["Si", "8d", 0.027, 0.5701, 0.1818], ["O", "4c", 0.4508, 0.25, 0.6556], ["O", "8d", 0.1036, 0.027, 0.0822], ["O", "8d", 0.221, 0.532, 0.2808]], "relaxed_in": "r²SCAN", "starting_structure": "a calculated one from the Materials Project"}, "values": {"bulk_modulus_GPa": 30.1, "shear_modulus_GPa": 13.8, "young_modulus_GPa": 36.0, "poisson_ratio": 0.3, "elastically_stable": true, "elastic_constants_GPa": {"C11": 49.2, "C12": 20.5, "C13": 13.2, "C22": 39.4, "C23": 22.4, "C33": 76.6, "C44": 10.8, "C55": 7.6, "C66": 21.8}, "density_g_per_cm3": 3.16, "hydrostatic_bulk_modulus_GPa": 29.4, "bulk_modulus_bounds_GPa": [29.4, 30.8], "shear_modulus_bounds_GPa": [12.4, 15.3], "universal_anisotropy_index": 1.2, "bulk_over_shear_modulus": 2.17, "young_moduli_along_x_y_z_GPa": [38.5, 26.9, 63.8], "linear_compressibilities_along_x_y_z_per_TPa": [12.2, 15.4, 6.46], "longitudinal_sound_speed_km_per_s": 3.92, "transverse_sound_speed_km_per_s": 2.09, "mean_sound_speed_km_per_s": 2.34, "debye_temperature_K": 278, "minimum_lattice_thermal_conductivity_W_per_m_K": 0.72}, "ground_state": {"method": "r²SCAN", "program": "dft", "energy_above_hull_meV_per_atom": 0, "magnetic_order": "none"}, "run_times": {"this_property": ["r²SCAN relaxation in a fixed cell for the elastic constants, 7 runs (36 atoms, 36 k-points): from 16 s (4 steps) to 32 s (6 steps) on 16 vCPUs (AMD EPYC), summing to 2.9 min."]}}